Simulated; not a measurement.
{"formula": "Ba2InAsS5", "space_group": "Cmc2_1", "property": "Seebeck coefficient against doping and temperature", "of": {"carriers": "holes"}, "method": {"name": "Boltzmann equation at a constant relaxation time, on HSE06's bands with spin–orbit coupling, as our own script fitted them to its levels and r²SCAN's", "program": "The DFT code and BoltzTraP2 26.3.1", "known_error": "In our only tests with gaps over 1 eV in r²SCAN, on three oxides and TiCoSb, whose gaps reach 2.2 eV, it fell short of all 14 measured coefficients, typically by a third. Our checks add no k-points between the lines that a note describes, so a value can occasionally be off by several times what they show, above all where many bands cross near an edge, as in a supercell."}, "notes": ["Each mass is that of one parabolic band with as many holes and the same conductivity or Seebeck coefficient.", "While one sign of carrier conducts, the coefficient depends on how the relaxation time changes with energy, and not on its length. The second set of values has scattering in proportion to the density of states, which in doped crystals missed measurements by more, nearly always falling short, and sometimes had the wrong sign.", "The highest power factor is sought among the dopings of 10¹⁷ to 10²¹ per cm³ that give the coefficient the carriers' own sign, and leave the Fermi level within 0.5 eV of the gap.", "Doping only moves the Fermi level in the static crystal's bands, which is crude at 10²¹ per cm³. Phonon drag and polarons are left out, and whether the crystal can be so doped or so heated isn't calculated.", "The remaining notes are on the crystal's structure and ground state.", "The gap in r²SCAN+rVV10 is typically 20 to 30% too narrow, by our tests."], "caution": "Some of these results are doubtful; see the notes after them.", "structure": {"cell": {"a": 4.073, "b": 18.028, "c": 12.615}, "sites": [["Ba", "4a", 0, 0.114, 0], ["Ba", "4a", 0, 0.1327, 0.3904], ["As", "4a", 0, 0.2243, 0.6716], ["In", "4a", 0, 0.4357, 0.2366], ["S", "4a", 0, 0.0431, 0.6294], ["S", "4a", 0, 0.2836, 0.0458], ["S", "4a", 0, 0.3082, 0.3194], ["S", "4a", 0, 0.3475, 0.6921], ["S", "4a", 0, 0.4974, 0.905]], "relaxed_in": "r²SCAN+rVV10", "starting_structure": "a guess, made by putting other elements into a known structure and scaling its cell"}, "values": {"net_doping_per_cm3": [1e+18, 1e+19, 1e+20, 1e+21], "seebeck_coefficient_microvolt_per_K": {"300 K": [589, 391, 196, 39], "600 K": [654, 456, 258, 76], "900 K": [690, 492, 294, 102]}, "seebeck_coefficient_with_scattering_by_density_of_states_microvolt_per_K": {"300 K": [556, 360, 174, 17], "600 K": [627, 429, 232, 45], "900 K": [662, 463, 265, 72]}, "seebeck_coefficient_by_axis_microvolt_per_K": {"a": {"300 K": [588, 390, 195, 36], "600 K": [651, 453, 255, 70], "900 K": [686, 487, 289, 96]}, "b": {"300 K": [null, null, null, null], "600 K": [null, null, null, null], "900 K": [null, null, null, null]}, "c": {"300 K": [591, 393, 198, 44], "600 K": [659, 461, 264, 83], "900 K": [697, 499, 301, 112]}}, "conductivity_over_relaxation_time_1e18_per_ohm_m_s": {"300 K": [0.032, 0.31, 3.1, 23], "600 K": [0.028, 0.27, 2.7, 21], "900 K": [0.024, 0.23, 2.3, 18]}, "conductivity_over_relaxation_time_by_axis_1e18_per_ohm_m_s": {"a": {"300 K": [0.06, 0.59, 5.8, 43], "600 K": [0.051, 0.51, 5.0, 38], "900 K": [0.043, 0.43, 4.2, 33]}, "b": {"300 K": [null, null, null, null], "600 K": [null, null, null, null], "900 K": [null, null, null, null]}, "c": {"300 K": [0.034, 0.34, 3.4, 27], "600 K": [0.031, 0.31, 3.0, 25], "900 K": [0.027, 0.27, 2.7, 22]}}, "undoped_seebeck_coefficient_microvolt_per_K": {"900 K": -175}, "undoped_seebeck_coefficient_with_scattering_by_density_of_states_microvolt_per_K": {"900 K": -413}, "undoped_seebeck_coefficient_by_axis_microvolt_per_K": {"a": {"900 K": -427}, "b": {"900 K": -929}, "c": {"900 K": 990}}, "undoped_conductivity_over_relaxation_time_1e18_per_ohm_m_s": {"900 K": 6.3e-05}, "undoped_conductivity_over_relaxation_time_by_axis_1e18_per_ohm_m_s": {"a": {"900 K": 0.00015}, "b": {"900 K": 4.1e-06}, "c": {"900 K": 3.5e-05}}, "undoped_carriers_of_each_sign_per_cm3": {"900 K": 1100000000000000.0}, "fermi_level_below_the_valence_band_top_eV": {"300 K": [-0.11, -0.05, 0.02, 0.17], "600 K": [-0.28, -0.16, -0.03, 0.16], "900 K": [-0.47, -0.29, -0.1, 0.14]}, "conductivity_mass_in_electron_masses": {"300 K": [0.89, 0.9, 0.92, 1.2], "600 K": [1.0, 1.0, 1.0, 1.3], "900 K": [1.2, 1.2, 1.2, 1.5]}, "seebeck_mass_in_electron_masses": {"300 K": [2.1, 2.1, 2.0, 1.3], "600 K": [1.7, 1.7, 1.7, 1.3], "900 K": [1.5, 1.5, 1.5, 1.2]}, "highest_power_factor_over_relaxation_time_1e10_W_per_m_K2_s": {"300 K": 12, "600 K": 21, "900 K": 27}, "doping_at_that_power_factor_per_cm3": {"300 K": 1e+20, "600 K": 3e+20, "900 K": 4e+20}, "seebeck_coefficient_at_that_power_factor_microvolt_per_K": {"300 K": 168, "600 K": 178, "900 K": 183}, "gap_of_these_bands_eV": 1.96}, "ground_state": {"method": "r²SCAN+rVV10", "program": "dft", "energy_above_hull_meV_per_atom": 50, "magnetic_order": "none"}, "notes_on_the_results": {"notes": ["The bands are r²SCAN's, corrected by a fit to HSE06's own levels at 36 k-points. Near the edges the fit misses a point that is left out of it by about 2 meV, on average.", "The bands have a gap of 1.96 eV, against a gap of 1.54 eV in r²SCAN with spin–orbit coupling.", "The sums count the calculated bands' states within 1.2 eV of the band edges, with BoltzTraP2's limit on the Fermi function's argument (fd._FD_XMAX) set to 60. For the second set, our script finds the mean squared velocity at each energy in bins of 0.005 meV, on up to eight randomly shifted k-meshes.", "BoltzTraP2 interpolated the bands from 990 k-points that symmetry leaves distinct, and misses further points near the edges by about 1 meV. The crystal's lattice planes lie up to 12.6 Å apart, so each k-point near a band edge was put on a line of 16 across the zone, at right angles to those planes. As a check, the sums were repeated with lines of half as many, and with a Fourier series that is smoother from one line to the next, each time with other random shifts. That changes the given tables of Seebeck coefficients and conductivities by 5% or less, with a coefficient's size taken as at least 86 μV/K and at most 500. Any that it changes by over 5%, or doesn't give, is null, as is an axis's coefficient wherever its conductivity is. So is any mass or power factor that rests on one, or itself changes by over 10%, or whose best doping isn't settled. The values along an axis are null wherever it conducts under 2% as well as the best, since the fit's errors of a few meV can exceed the bands' own dispersion along it.", "The undoped values hang on the gap, and the coefficient above all on the assumption that electrons and holes have the same relaxation time. At 900 K they hold only for a perfect crystal, since a real one's defects can outnumber so few carriers. At 300 and 600 K so few carriers cross the gap that they aren't given.", "The values without an axis are for grains of all orientations side by side. It can conduct under 5% as well along b as it does at best, so the coefficient there is of little use."]}, "run_times": {"this_property": ["r²SCAN single point, 2 runs (18 atoms): 19 s (20 k-points) and 60 s (80 k-points) on 4 vCPUs (AMD EPYC).", "r²SCAN single point with band energies, 3 runs (18 atoms, 20 k-points): from 11 s (bands at 27 k-points) to 22 s (bands at 35 k-points) on 16 vCPUs (AMD EPYC), summing to 52 s.", "r²SCAN single point with band energies (18 atoms, 20 k-points, bands at 10 k-points): 36 s on 4 vCPUs (AMD EPYC).", "r²SCAN+SOC single point with band energies, 8 runs (18 atoms, 20 k-points): from 12 s (bands at 4 k-points) to 2.9 min (bands at 87 k-points) on 16 vCPUs, summing to 11 min.", "Gaussian-process model of a hybrid's correction to the bands, 3 runs: 2 to 4 s each on 4 vCPUs (AMD EPYC), summing to 8 s.", "HSE06+SOC single point with band energies, 3 runs (18 atoms, 10 k-points, light settings): from 3.9 min to 6.4 min (both of those: bands at 9 k-points) on 32 vCPUs (Intel Xeon), summing to 15 min.", "r²SCAN+SOC single point with band energies, 8 runs (18 atoms, 20 k-points): from 87 s to 3.5 min (both of those: bands at 86 k-points) on 16 vCPUs (Intel Xeon), summing to 18 min.", "BoltzTraP2, band interpolation and Boltzmann transport, 3 runs (18 atoms, 28 bands): from 15 s (512 irreducible k-points) to 21 s (990 irreducible k-points) on 4 vCPUs (AMD EPYC), summing to 57 s.", "Together these used 16 vCPU-hours."]}}